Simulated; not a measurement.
{"formula": "ZnGa4", "space_group": "P4/mmm", "property": "orbital make-up of the electronic states", "method": {"name": "r²SCAN, with Löwdin's projections of the states", "program": "our DFT code", "known_error": "In our tests on 61 crystals, our DFT code and VASP agreed within 0.05 eV on a centre and 1 point on a share nine times in ten, but another choice of orbitals often changes a share by 10 to 60% of itself, and typically moves a centre by 0.1 eV, or by 0.3 for an early metal's d and 0.7 for a metal's p."}, "notes": ["Our DFT code projects the states on free atoms' orbitals, made orthogonal by Löwdin's method, and our own script averages over energy, so counts and shares are approximate.", "A shell's centre is the mean energy of the middle 80% of its filled states, over all its element's atoms, and its marks are the means around their 10% and 90% points. Its count includes its share of the bonds, so a formally empty shell has one too.", "In our tests against measurement (in arXiv:1505.05245 and arXiv:2007.11150), r²SCAN put the d states of Zn and Cd 1.6 to 3.2 eV too high.", "Energies are from the Fermi level, and states are counted down to −17 eV. A shell may have gaps between its marks, so its centre is a mean and needn't be a level. Weight in a distant band can pull a mark far out, and the centre too.", "Densities of states are of both spins, and are converged to about 5%, except beside narrow peaks and in dips. Those at the Fermi level are averaged over about 0.1 eV, so beside a steep edge they take in its tail.", "The rest of the states lies in shells that aren't named, such as most elements' outer s, or in no orbital, as between the atoms. Most metals' empty p shells aren't projected on, so their neighbours' counts and shares take in part of that weight."], "caution": "The crystal's structure or ground state is in some doubt; see the notes after the results.", "structure": {"cell": {"a": 5.883, "c": 2.673}, "sites": [["Zn", "1a", 0, 0, 0], ["Ga", "4k", 0.2778, 0.2778, 0.5]], "relaxed_in": "r²SCAN", "starting_structure": "a calculated one from the Alexandria database"}, "values": {"filled_shells": {"Zn 3d": {"electrons_per_atom": 9.9, "centre_eV": -8.1, "lower_mark_eV": -8.5, "upper_mark_eV": -7.6}, "Ga 4s": {"electrons_per_atom": 1.2, "centre_eV": -6.05, "lower_mark_eV": -9.9, "upper_mark_eV": -1.7}, "Ga 4p": {"electrons_per_atom": 2.1, "centre_eV": -3.72, "lower_mark_eV": -8.7, "upper_mark_eV": -0.6}}, "states_at_the_fermi_level_per_eV_per_atom": 0.39, "mean_states_per_eV_per_atom_in_ranges_from_the_fermi_level": {"−1.5 to 0 eV": 0.37, "−0.3 to 0 eV": 0.32, "0 to 0.3 eV": 0.38, "0 to 1.5 eV": 0.33}, "shares_at_the_fermi_level_percent": {"Ga 4p": 78, "Ga 4s": 15, "Zn 3d": 1, "the rest": 6}, "states_at_the_fermi_level_per_eV_per_atom_of_its_element": {"Zn 3d": 0.018, "Ga 4s": 0.072, "Ga 4p": 0.38}}, "ground_state": {"method": "r²SCAN", "program": "our DFT code", "energy_above_hull_meV_per_atom": 98, "magnetic_order": "none"}, "notes_on_the_results": {"notes": ["Within 1.5 eV of the Fermi level the density of states, per eV and atom and averaged over about 0.1 eV, is highest (0.43) at −0.90 eV. Within 1.5 eV of the Fermi level it is lowest (0.28) at +1.00 eV.", "The remaining notes are on the crystal's structure and ground state.", "The crystal's relaxation moved far from the starting structure.", "The crystal's relaxation began in space group P4/mcc with 10 atoms in the primitive cell, and ended within 0.03 Å of the higher symmetry of space group P4/mmm."]}, "run_times": {"this_property": ["Our DFT code, r²SCAN single point with density of states (5 atoms, 468 k-points, 2,904-point k-mesh for the density of states): 23 s on 4 vCPUs (AMD EPYC)."]}}